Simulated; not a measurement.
{"material": "amorphous HfAl₂O₅", "defect": "interstitial N", "method": "These results are calculated by density functional theory, in the hybrid HSE06 unless a key names another functional. The film is modelled by 6 periodic cells, with no surface, which were chosen from 8 for a low energy and a wide gap. First the learned potential PET-MAD-S 1.6 quenched them from the melt at about 70 K/ps, with springs to keep hot anions from pairing. r²SCAN then aged each by keeping whichever of over 100 local disturbances lowered it, and r²SCAN+rVV10 relaxed it to zero stress. Plain r²SCAN then relaxed its atoms once more. Each site is a random hollow of a cell. The film only relaxes about the defect, and isn't melted or annealed with it, so an impurity that was there during growth may be bonded otherwise. The search can move the defect by a bond or more, and to another place at each charge. Our plane-wave PAW DFT code relaxed each charge at fixed volume and spin, first in r²SCAN (500 eV) from distorted starts and from the neighbouring charges' structures, and then in HSE06 (450 eV) from the best of those, at the k-point (¼, ¼, ¼), with Γ too for the band edges. Spin–orbit coupling and zero-point motion are left out. Charged cells have Kumagai and Oba's correction, and vertical levels that of Gake et al., both in our own code, with the film's dielectric constants from perturbation theory in r²SCAN, at Γ in one to three of its cells. A carrier that is trapped away from the defect gets a point charge of its own, even in a neutral cell. Where such a neutral has one pair and no spin, the defect's point charge is shifted by the dipole of the ions' moves. With a distant carrier the correction is rough, and can be off by more than the error stated below.", "known_error": "In our tests, mostly on vacancies, H and main-group guests in oxides and nitrides, a site's thermodynamic level in HSE06 moved by 0.05 eV in VASP at the same structures (root mean square), by 0.2 in a cell four times as large, and by 0.2 with 60% more starts, which moved a mean of six sites by 0.1. Most hardly moved, and a few by 1 eV or more. Those starts moved HSE06's vertical levels by 0.4 eV, and formation energies in both HSE06 and r²SCAN by 0.2, apart from two sites in Si₃N₄. Where we compared them, HSE06's gaps of such cells lay from about 1.5 eV under measured ones (SiO₂ and AlN) to about 1 over (Nb₂O₅), so whether a level near an edge is in a real film's gap isn't settled.", "check_against_measurements": "In HSE06, eleven vertical levels in amorphous oxides were 0.9 eV from measured absorption, photoemission and detrapping energies (root mean square), which misses our bar of 0.6, though an absorption also has the attraction that these leave out. The error in a change was 1.2 eV, against 2.1 for predicting none. HSE06's thermodynamic levels in two silicate glasses failed against redox potentials in melts: under 80% of pairs were in order, and changes were worse than predicting none. A melt compensates each charge and these cells don't, and the errors follow the defect's charge, by about 1 eV for each unit.", "definitions": "A level is the Fermi level at which two relaxed charges are equal in energy, whatever barrier lies between them. A vertical level keeps the atoms of its first charge, and has no attraction between electron and hole. Each method's edges are its own highest filled and lowest empty levels of the same cell with nothing added. They can be tail states, and they and the film's own traps can lie on the miscoordinated atoms that a fast quench leaves. U is the level at which a charge gains an electron less that at which it loses one. It is given only at sites where every carrier is on or beside the defect, so its mean needn't be the difference of the mean levels. A carrier counts as spread if under about half of it lies in a sphere of 15 atoms' volume. So small a cell can't hold a shallow, hydrogen-like state. A state with no unpaired electron is spin-restricted. Some vertical levels' final states were also tried with two unpaired electrons, of parallel or opposed spins, and the lowest that is on or beside the defect counts. Each method has its own state of each charge, which is the lowest that it found before any correction, except that one with a spread carrier has to be 0.7 eV lower to count, and one with a carrier trapped elsewhere 0.5 eV. Charges that weren't tried can be lower, as the film itself can trap further carriers. A bond is any contact within 0.45 Å of the covalent radii's sum that no third atom bridges at over 80°. But two cations, or two anions, that have two N or O neighbours in common count as bonded only if they share a filled orbital near the gap. Formation energies have the Fermi level at the method's own valence edge, and exchange atoms with N₂ molecules. They leave out what the glass itself gained, where undoing the defect shows a gain. An atom's spin or share is that in its Voronoi cell. Where a state lists contacts between the film's cations, two that have an N or O neighbour in common appear only if they share a filled orbital near the gap. A real bond can be missing from that list.", "charges_tried": ["+1", "0", "−1", "−2", "−3"], "site": "1 of 6", "place_angstrom": [4.97, 6.42, 8.95], "the_host_cells_atoms_by_number_of_bonds_in_r2scan": {"Al": {"4": 7, "5": 19, "6": 2}, "Hf": {"5": 1, "6": 4, "7": 8, "8": 1}, "O": {"2": 2, "3": 48, "4": 20}}, "structure_before_relaxing_made_from_the_r2scan_host": {"lattice_angstrom": [[10.701, 0.429, -0.087], [0.432, 10.55, 0.058], [-0.091, 0.06, 11.03]], "positions_angstrom": {"Al1": [8.18, 1.33, 3.96], "Al2": [1.84, 8.14, 5.42], "Al3": [6.03, 7.65, 1.26], "Al4": [7.5, 6.1, 3.25], "Al5": [4.05, 1.26, 1.24], "Al6": [1.04, 1.0, 4.58], "Al7": [5.02, 3.07, 10.17], "Al8": [5.67, 1.06, 7.17], "Al9": [3.54, 5.79, 11.49], "Al10": [9.41, 4.62, 0.32], "Al11": [4.93, 4.91, 3.36], "Al12": [7.87, 7.43, 9.69], "Al13": [9.04, 1.75, 6.68], "Al14": [6.92, 3.25, 7.72], "Al15": [5.75, 8.58, 8.24], "Al16": [3.57, 0.97, 8.9], "Al17": [7.53, 7.32, 6.59], "Al18": [1.52, 2.68, 6.97], "Al19": [4.56, 9.72, 5.93], "Al20": [3.55, 9.8, 3.42], "Al21": [8.38, 9.15, 2.15], "Al22": [6.75, 5.09, 10.49], "Al23": [5.56, 7.41, 4.66], "Al24": [1.27, 4.99, 5.55], "Al25": [7.17, 3.0, 2.05], "Al26": [10.53, 2.21, 2.16], "Al27": [9.54, 9.46, 4.95], "Al28": [5.02, 1.67, 4.08], "Hf29": [1.59, 10.29, 7.63], "Hf30": [3.28, 8.94, -0.15], "Hf31": [6.68, 10.73, 10.71], "Hf32": [8.6, 4.65, 5.59], "Hf33": [10.26, 10.85, 10.45], "Hf34": [10.01, 4.77, 8.39], "Hf35": [0.98, 8.99, 2.26], "Hf36": [10.34, 6.63, 2.71], "Hf37": [1.98, 3.88, 2.41], "Hf38": [4.54, 4.37, 6.23], "Hf39": [2.85, 7.07, 8.22], "Hf40": [10.35, 7.93, 7.48], "Hf41": [1.39, 2.87, 10.62], "Hf42": [0.49, 6.99, 10.68], "O43": [7.77, 4.12, 0.75], "O44": [2.21, -0.12, 9.38], "O45": [5.91, 6.91, 2.87], "O46": [2.28, 8.47, 3.8], "O47": [3.92, 5.57, 7.66], "O48": [8.78, 2.19, 2.43], "O49": [4.36, 7.45, 0.81], "O50": [1.09, 3.23, 8.57], "O51": [11.25, 6.41, 8.71], "O52": [6.91, 9.18, 9.52], "O53": [6.84, 9.27, 1.28], "O54": [7.34, 1.5, 7.35], "O55": [7.25, 6.62, 4.98], "O56": [9.96, 6.26, 0.68], "O57": [0.4, 1.39, 6.24], "O58": [4.9, 4.82, 10.82], "O59": [1.22, 8.4, 8.51], "O60": [2.63, 2.28, 1.32], "O61": [0.47, 9.01, 6.15], "O62": [5.11, 2.75, 7.21], "O63": [5.61, 2.14, 0.77], "O64": [2.95, 10.68, 4.95], "O65": [8.56, 2.8, 5.08], "O66": [6.7, 4.52, 6.45], "O67": [4.15, 0.7, 2.89], "O68": [4.6, 5.9, 4.83], "O69": [1.1, 2.42, 3.57], "O70": [1.18, 7.02, 1.69], "O71": [2.02, 4.62, 0.33], "O72": [8.42, 10.05, 3.61], "O73": [3.07, 8.68, 6.64], "O74": [6.48, 3.74, 9.33], "O75": [4.26, 8.16, 9.1], "O76": [5.04, 10.22, 7.71], "O77": [9.79, 9.53, 1.17], "O78": [8.03, 0.95, 10.65], "O79": [5.19, 0.65, 5.5], "O80": [3.66, 5.06, 2.17], "O81": [6.91, 6.78, 0.01], "O82": [4.58, 10.53, 11.15], "O83": [8.78, 3.42, 7.53], "O84": [1.17, 5.21, 3.82], "O85": [10.11, 3.74, 10.13], "O86": [3.32, 2.5, 9.88], "O87": [9.06, 6.25, 7.04], "O88": [5.36, 1.34, 9.22], "O89": [10.69, 4.52, 6.23], "O90": [0.11, 0.19, 3.27], "O91": [10.96, 1.52, 0.46], "O92": [6.58, 1.87, 3.36], "O93": [1.4, 6.61, 6.29], "O94": [8.47, 5.59, 9.7], "O95": [8.94, 0.54, 5.42], "O96": [8.76, 8.59, 6.32], "O97": [2.52, 6.86, 10.29], "O98": [2.85, 9.69, 1.76], "O99": [2.57, 1.3, 7.43], "O100": [10.47, 8.35, 3.78], "O101": [6.9, 7.16, 8.23], "O102": [4.43, 3.36, 4.22], "O103": [6.62, 4.52, 2.99], "O104": [9.51, 8.24, 9.44], "O105": [2.5, 3.84, 6.05], "O106": [8.4, 7.4, 2.43], "O107": [5.84, 8.25, 6.37], "O108": [10.1, 0.73, 8.36], "O109": [1.08, 8.97, 11.05], "O110": [10.76, 3.94, 1.51], "O111": [9.09, 5.32, 3.73], "O112": [4.79, 8.92, 4.29], "N113": [4.97, 6.42, 8.95]}}, "gap_in_hse06_ev": 5.98, "gap_in_r2scan_ev": 4.72, "levels": [{"charges": "+1/0", "above_valence_edge_in_hse06_ev": 1.96, "below_conduction_edge_in_hse06_ev": 4.02, "above_valence_edge_in_r2scan_ev": 1.05}, {"charges": "0/−1", "above_valence_edge_in_hse06_ev": 2.7, "below_conduction_edge_in_hse06_ev": 3.28, "above_valence_edge_in_r2scan_ev": 1.8}, {"charges": "−1/−2", "above_valence_edge_in_hse06_ev": 3.72, "below_conduction_edge_in_hse06_ev": 2.26, "above_valence_edge_in_r2scan_ev": 2.68}, {"charges": "−2/−3", "above_valence_edge_in_hse06_ev": 3.34, "below_conduction_edge_in_hse06_ev": 2.64, "above_valence_edge_in_r2scan_ev": 2.53}, {"charges": "−1/−3", "above_valence_edge_in_hse06_ev": 3.53, "below_conduction_edge_in_hse06_ev": 2.45, "above_valence_edge_in_r2scan_ev": 2.6}], "vertical_levels": [{"from_charge": "+1", "to_charge": "0", "above_valence_edge_in_hse06_ev": 3.48, "below_conduction_edge_in_hse06_ev": 2.5}, {"from_charge": "0", "to_charge": "+1", "above_valence_edge_in_hse06_ev": 0.48, "below_conduction_edge_in_hse06_ev": 5.5}, {"from_charge": "0", "to_charge": "−1", "above_valence_edge_in_hse06_ev": 5.15, "below_conduction_edge_in_hse06_ev": 0.83}, {"from_charge": "−1", "to_charge": "0", "above_valence_edge_in_hse06_ev": 0.32, "below_conduction_edge_in_hse06_ev": 5.66}, {"from_charge": "−2", "to_charge": "−1", "above_valence_edge_in_hse06_ev": 0.59, "below_conduction_edge_in_hse06_ev": 5.39}, {"from_charge": "−2", "to_charge": "−3", "above_valence_edge_in_hse06_ev": 4.86, "below_conduction_edge_in_hse06_ev": 1.12}, {"from_charge": "−3", "to_charge": "−2", "above_valence_edge_in_hse06_ev": 1.91, "below_conduction_edge_in_hse06_ev": 4.07}], "u_by_charge_in_hse06_ev": {"0": 0.74, "−1": 1.01, "−2": -0.38}, "states_in_hse06": [{"charge": "+1", "unpaired_electrons": 0, "carriers": "on or beside the defect", "lowest_of_the_charges_tried_at_fermi_levels": "below 1.96 eV", "formation_energy_in_hse06_ev": 1.67, "formation_energy_in_r2scan_ev": 2.4, "correction_included_in_hse06_ev": 0.24, "bonds_of_the_added_N": "O at 1.21, Hf at 2.18, Hf at 2.25 Å", "new_bonds_between_anions": ["O47–N113 at 1.21 Å"], "other_minima": [{"uncorrected_energy_over_this_in_hse06_ev": 0.05, "unpaired_electrons": 2}, {"uncorrected_energy_over_this_in_hse06_ev": 0.18, "unpaired_electrons": 2}], "unpaired_electrons_tried_in_either_method": [0, 2], "starts": {"HSE06": 3, "r²SCAN": 17}, "largest_force_ev_per_angstrom": 0.041, "relaxed_positions_of_atoms_that_moved_over_0.15_angstrom": {"Al11": [4.99, 5.05, 3.21], "Al28": [5.08, 1.55, 3.98], "Hf38": [4.67, 4.09, 5.9], "Hf39": [2.66, 7.11, 8.28], "O47": [3.57, 5.12, 8.54], "O102": [4.46, 3.28, 4.06], "N113": [3.94, 5.54, 7.46]}}, {"charge": "0", "unpaired_electrons": 1, "carriers": "on or beside the defect", "lowest_of_the_charges_tried_at_fermi_levels": "above 1.96 eV and below 2.70 eV", "formation_energy_in_hse06_ev": 3.63, "formation_energy_in_r2scan_ev": 3.46, "bonds_of_the_added_N": "O at 1.34, Hf at 2.08, Hf at 2.12 Å", "new_bonds_between_anions": ["O47–N113 at 1.34 Å"], "atoms_with_most_spin": [{"atom": "N113", "spin": 0.6}, {"atom": "O47", "spin": 0.34, "from_the_added_atom_angstrom": 1.3, "bonds": "N at 1.34, Hf at 2.06 Å"}], "unpaired_electrons_tried_in_either_method": [1, 3], "starts": {"HSE06": 2, "r²SCAN": 22}, "largest_force_ev_per_angstrom": 0.013, "relaxed_positions_of_atoms_that_moved_over_0.15_angstrom": {"Hf38": [4.61, 4.21, 6.04], "O47": [3.5, 5.15, 8.44], "N113": [4.08, 5.75, 7.39]}}, {"charge": "−1", "unpaired_electrons": 0, "carriers": "on or beside the defect", "lowest_of_the_charges_tried_at_fermi_levels": "above 2.70 eV and below 3.53 eV", "formation_energy_in_hse06_ev": 6.33, "formation_energy_in_r2scan_ev": 5.25, "correction_included_in_hse06_ev": 0.0, "bonds_of_the_added_N": "O at 1.46, Al at 1.88, Hf at 2.12, Hf at 2.21 Å", "new_bonds_between_anions": ["O75–N113 at 1.46 Å"], "unpaired_electrons_tried_in_either_method": [0, 2], "starts": {"HSE06": 1, "r²SCAN": 21}, "largest_force_ev_per_angstrom": 0.045, "relaxed_positions_of_atoms_that_moved_over_0.15_angstrom": {"Al1": [8.06, 1.39, 4.06], "Al2": [1.56, 8.15, 5.34], "Al8": [5.46, 1.15, 7.17], "Al11": [4.84, 4.79, 3.22], "Al13": [8.87, 1.5, 7.06], "Al15": [5.75, 8.44, 8.13], "Al16": [3.41, 0.88, 9.22], "Al17": [7.33, 6.79, 6.71], "Al18": [1.97, 2.57, 7.04], "Al19": [4.32, 10.03, 5.88], "Al20": [3.65, 9.67, 3.4], "Al25": [7.38, 3.16, 2.24], "Al27": [9.42, 9.5, 5.09], "Al28": [4.91, 1.67, 3.84], "Hf34": [10.11, 4.71, 8.29], "Hf37": [2.15, 3.81, 2.35], "Hf38": [4.69, 4.8, 6.55], "Hf39": [2.56, 7.06, 8.14], "Hf40": [10.06, 8.0, 7.59], "Hf41": [1.37, 2.68, 10.56], "O43": [7.89, 4.03, 0.78], "O44": [1.45, 0.76, 9.55], "O45": [5.97, 7.1, 2.91], "O47": [3.82, 5.59, 8.07], "O48": [8.86, 2.25, 2.64], "O50": [1.21, 3.3, 8.43], "O52": [6.78, 9.07, 9.59], "O54": [7.18, 1.51, 7.43], "O55": [7.34, 6.49, 4.93], "O57": [0.78, 1.36, 6.3], "O59": [1.04, 8.43, 8.59], "O60": [2.56, 2.1, 1.28], "O61": [0.25, 8.96, 6.28], "O62": [5.2, 3.0, 7.14], "O63": [5.5, 1.97, 0.55], "O64": [3.08, 10.79, 4.73], "O65": [8.02, 2.96, 5.0], "O66": [6.84, 4.87, 6.74], "O67": [4.32, 0.45, 2.71], "O68": [4.62, 5.69, 4.72], "O71": [2.15, 4.48, 0.3], "O73": [2.79, 8.9, 6.56], "O75": [3.35, 9.62, 8.92], "O76": [5.5, 9.91, 7.21], "O78": [8.02, 0.86, 10.51], "O79": [4.97, 1.0, 5.43], "O80": [3.62, 5.29, 2.1], "O81": [6.99, 6.68, 0.17], "O82": [4.38, 10.57, 10.95], "O88": [5.2, 1.16, 9.02], "O89": [10.67, 4.59, 6.06], "O91": [10.84, 1.47, 0.65], "O92": [6.52, 1.91, 3.21], "O93": [1.56, 6.57, 6.22], "O95": [8.93, 0.7, 5.5], "O96": [8.53, 8.53, 6.37], "O99": [2.96, 1.13, 7.45], "O100": [10.55, 8.36, 3.95], "O101": [6.92, 7.08, 8.39], "O102": [4.05, 3.2, 3.46], "O103": [6.56, 4.62, 2.89], "O104": [9.41, 8.25, 9.57], "O105": [2.71, 3.9, 6.08], "O107": [5.57, 7.32, 6.5], "O108": [9.87, 0.62, 8.26], "O111": [9.09, 5.27, 3.56], "O112": [4.81, 8.91, 4.52], "N113": [4.05, 8.34, 8.94]}}, {"charge": "−2", "unpaired_electrons": 1, "carriers": "on or beside the defect", "formation_energy_in_hse06_ev": 10.04, "formation_energy_in_r2scan_ev": 7.93, "correction_included_in_hse06_ev": 0.22, "bonds_of_the_added_N": "Al at 1.83, Hf at 2.08, Hf at 2.23 Å", "atoms_with_most_spin": [{"atom": "N113", "spin": 0.84}], "unpaired_electrons_tried_in_either_method": [1], "starts": {"HSE06": 2, "r²SCAN": 23}, "largest_force_ev_per_angstrom": 0.044, "relaxed_positions_of_atoms_that_moved_over_0.15_angstrom": {"Al6": [1.05, 0.93, 4.75], "Al13": [8.99, 1.63, 6.8], "Al26": [10.48, 2.13, 2.37], "Al27": [9.65, 9.56, 4.88], "Hf29": [1.44, 10.5, 7.98], "Hf35": [0.91, 9.17, 2.22], "Hf41": [1.4, 2.79, 10.46], "O44": [0.68, 1.02, 9.7], "O50": [1.17, 3.5, 8.52], "O73": [3.23, 8.49, 6.57], "O75": [3.05, 10.17, 9.27], "O77": [9.76, 9.29, 1.04], "O82": [4.66, 10.47, 11.26], "O90": [-0.03, 0.12, 3.61], "O91": [10.75, 1.0, 1.04], "O95": [8.74, 0.53, 5.48], "O108": [9.68, 0.48, 8.16], "O110": [10.75, 3.76, 1.51], "N113": [4.34, 8.13, 9.14]}}, {"charge": "−3", "unpaired_electrons": 0, "lowest_of_the_charges_tried_at_fermi_levels": "above 3.53 eV", "formation_energy_in_hse06_ev": 13.38, "formation_energy_in_r2scan_ev": 10.46, "correction_included_in_hse06_ev": 0.75, "bonds_of_the_added_N": "Al at 1.79, Hf at 1.91, Hf at 2.14 Å", "unpaired_electrons_tried_in_either_method": [0], "starts": {"HSE06": 1, "r²SCAN": 11}, "largest_force_ev_per_angstrom": 0.026, "relaxed_positions_of_atoms_that_moved_over_0.15_angstrom": {"Al6": [1.05, 0.88, 4.77], "Al8": [5.72, 1.06, 6.95], "Al10": [9.49, 4.51, 0.47], "Al13": [9.0, 1.63, 6.78], "Al16": [3.69, 1.16, 8.68], "Al18": [1.4, 2.83, 6.92], "Al26": [10.47, 2.1, 2.38], "Al27": [9.7, 9.59, 4.85], "Hf29": [1.45, 10.56, 8.04], "Hf35": [0.93, 9.16, 2.19], "Hf37": [1.98, 3.74, 2.35], "Hf39": [3.02, 7.15, 8.23], "Hf40": [10.42, 8.08, 7.44], "Hf41": [1.42, 2.84, 10.4], "O44": [0.56, 1.09, 9.72], "O50": [1.12, 3.53, 8.48], "O51": [11.16, 6.54, 8.7], "O59": [1.36, 8.51, 8.39], "O60": [2.57, 2.17, 1.15], "O61": [0.54, 9.15, 6.09], "O62": [4.99, 2.63, 7.22], "O69": [1.17, 2.25, 3.62], "O72": [8.52, 10.1, 3.47], "O73": [3.3, 8.43, 6.48], "O75": [3.06, 10.42, 9.34], "O76": [5.11, 10.3, 7.6], "O77": [9.77, 9.23, 1.01], "O78": [8.01, 0.99, 10.81], "O79": [5.25, 0.6, 5.35], "O82": [4.7, 10.43, 11.33], "O86": [3.36, 2.65, 9.73], "O90": [-0.06, 0.09, 3.65], "O91": [10.7, 0.95, 1.07], "O93": [1.25, 6.67, 6.14], "O95": [8.67, 0.51, 5.48], "O96": [8.9, 8.56, 6.15], "O99": [2.46, 1.46, 7.42], "O101": [7.0, 7.28, 8.14], "O107": [5.95, 8.33, 6.26], "O108": [9.67, 0.44, 8.15], "O110": [10.75, 3.73, 1.55], "N113": [4.38, 8.11, 9.17]}}]}